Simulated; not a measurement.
{"formula": "K2MnZr2Se6", "space_group": "C2/m", "property": "altermagnetism and spin splitting", "method": {"name": "r²SCAN+rVV10", "program": "dft", "known_error": "Its classing of a given order agreed with a second analysis for all 137 antiferromagnets in our tests, so it is as sure as the calculated order and structure."}, "notes": ["These values belong to the calculated collinear order, which may well not be the real one, and another order would have others.", "The remaining notes are on the crystal's structure and ground state.", "Without a U, the gap in r²SCAN+rVV10 of a compound with moments on an open d shell can be several times too narrow.", "r²SCAN+rVV10 can choose the wrong magnetic order, or give one to a crystal that really has none."], "structure": {"cell": {"a": 6.728, "b": 11.651, "c": 8.016, "beta": 106.03}, "sites": [["K", "4g", 0, 0.165, 0], ["Mn", "2c", 0, 0, 0.5], ["Zr", "4h", 0, 0.3329, 0.5], ["Se", "4i", 0.2745, 0, 0.3027], ["Se", "8j", 0.234, 0.1675, 0.697]], "relaxed_in": "r²SCAN+rVV10", "starting_structure": "a calculated one from the Alexandria database"}, "values": {"is_altermagnet": false, "largest_spin_moment_within_a_sphere_μB": 4.41}, "ground_state": {"method": "r²SCAN+rVV10", "program": "dft", "energy_above_hull_meV_per_atom": 0, "magnetic_order": "antiferromagnetic"}, "notes_on_the_results": {"notes": ["In the calculated order, spins are opposed in 2/3 of the Mn–Mn pairs at 6.73 Å and in all at 8.02 Å. The real crystal's pattern can be another.", "It isn't an altermagnet, since a translation takes one spin's atoms to the other's, which makes the two spins' bands the same at every k-point. None of the orders that were searched is one."]}}